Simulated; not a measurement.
{"formula": "Rb2SrP2O6", "space_group": "C2/m", "property": "lattice thermal conductivity", "of": {"temperature_K": 600}, "method": {"name": "the phonons' Boltzmann equation with three-phonon, four-phonon and isotope scattering, and wave-like tunnelling between branches, on forces from r²SCAN", "program": "The DFT code, phono3py 4.13 and FourPhonon 1.3, with our own scripts for the force constants", "known_error": "In our tests near 300 K, some in PBEsol, crystals that were too anharmonic for this method or had imaginary modes came out at 0.3 to 4 times the measured value."}, "notes": ["The crystal is taken as perfectly ordered, and any mixing of its elements on one kind of site, as in a solid solution, would usually lower the conductivity, and greatly if their masses differ widely.", "An element's sites are numbered in the order in which the structure lists them.", "Wavevectors q are in the reciprocal axes of the conventional cell.", "The remaining notes are on the crystal's structure and ground state.", "The gap in r²SCAN is typically 20 to 30% too narrow, by our tests."], "caution": "Some of these results are doubtful; see the notes after them.", "values": {"conductivity_W_per_m_K": null}, "structure": {"cell": {"a": 10.479, "b": 5.996, "c": 6.954, "beta": 122.39}, "sites": [["Rb", "4i", 0.2191, 0, 0.6938], ["Sr", "2a", 0, 0, 0], ["P", "4i", 0.4517, 0, 0.3162], ["O", "4i", 0.2795, 0, 0.1999], ["O", "8j", 0.0097, 0.2875, 0.2643]], "relaxed_in": "r²SCAN", "starting_structure": "a calculated one from the Alexandria database"}, "ground_state": {"method": "r²SCAN", "program": "dft", "energy_above_hull_meV_per_atom": 3, "magnetic_order": "none"}, "notes_on_the_results": {"notes": ["The conductivity isn't settled, since the calculation gives its phonons a mean width of 10.4% of their frequencies, which is too wide for the method, whose limit is 8%. That width may be the method's error, since the crystal has stiff bonds, with phonons up to 1148 cm⁻¹, and where such bonds swing, as in a molecular ion, this method can overstate four-phonon scattering. Without four-phonon scattering, whose calculated rates are unsure once they are so high, the mean width would be 4.4%. The fitted force constants give no imaginary phonon.", "The solution itself came to 0.83 W/(m K), as a mean over directions. That and the figures below may be far off, and count as no values. In our tests, crystals that were too anharmonic mostly came out at 0.4 to 0.9 times their measured conductivities, but CuI at 4 times. The force constants were fitted to the forces in 128 randomly displaced supercells, with Born charges found by perturbation theory with r²SCAN.", "By direction, the solution came to 0.97 W/(m K) along a, 0.80 along b and 0.83 along c, and its principal values are 0.72, 0.80 and 0.98. The lowest lies 8° from the normal to a and b.", "The heat capacity is 2.22 MJ/(m³ K). In displacements as large as classical thermal motion's, the cubic forces are 21% of the harmonic ones. The strongest bonds set that figure, which says little of a loosely held atom. Over all the modes, most of which carry little heat, the phonons' widths are on average 10.4% of their frequencies, and would be 4.4% without four-phonon scattering. Four-phonon collisions make 38% of the scattering of those that carry the heat.", "Half of the heat is carried by phonons below 71 cm⁻¹, and nine tenths below 524, in a spectrum that reaches 1148 and whose widest gap runs from 663 to 916. Half is carried by free paths of over 2.1 nm, in modes that hold 1.7% of the heat capacity. Half is carried by phonons that are faster than 2.3 km/s, and half by those that live longer than 1.0 ps. These medians follow whichever modes still carry the heat, so more scattering can raise them.", "By frequency, in steps of 100 cm⁻¹ from zero, the shares of the heat are 63, 15, 2, 2, 2 and 13%, with 4% above 600. By branch, counted from the lowest at each wavevector, the first 6 carry 15, 20, 14, 3, 4 and 3%, and the other 27 together 39%.", "These are the 8 modes with the largest shares of the heat on this mesh of 810 wavevectors, each with its number of equivalent wavevectors, its frequency, speed and lifetime, and their joint share: branch 3 at q = (1/5, 0, −1/9), ×2, 35 cm⁻¹, 5.1 km/s, 3.7 ps, 2.0%; branch 3 at q = (0, 0, 1/9), ×2, 29 cm⁻¹, 4.7 km/s, 4.5 ps, 1.9%; branch 2 at q = (0, 1/9, 0), ×2, 22 cm⁻¹, 3.4 km/s, 8.0 ps, 1.8%; branch 2 at q = (1/5, 0, −1/9), ×2, 23 cm⁻¹, 3.3 km/s, 7.6 ps, 1.8%; branch 2 at q = (0, 1/9, 1/9), ×4, 24 cm⁻¹, 2.8 km/s, 6.0 ps, 1.6%; branch 2 at q = (1/5, 1/9, −1/9), ×4, 30 cm⁻¹, 3.3 km/s, 4.0 ps, 1.6%; branch 3 at q = (0, 1/9, 0), ×2, 34 cm⁻¹, 5.2 km/s, 2.7 ps, 1.5%; branch 2 at q = (1/5, 1/9, 0), ×4, 33 cm⁻¹, 3.4 km/s, 3.4 ps, 1.3%. The modes nearest Γ also stand for the longer waves that the mesh misses, so their shares, and those of the lowest frequencies, depend on the mesh. The four-phonon rates are sampled at random, so the lifetime and share of a mode that is scattered mostly that way can be far off.", "It would be 63% higher without four-phonon scattering, the same with one isotope of each element, and the same by relaxation times, which treat every collision as resisting the flow. Tunnelling between modes gives 40% of it, or 0.33 W/(m K), which is left out of the shares of the heat above. Our own correction for the longest sound waves, which phono3py's mesh samples poorly, gives 6% of the conductivity. In grains of 100 nm, whose walls scatter every phonon, it is 0.80 W/(m K), or 96% as much. That includes 0.34 W/(m K) of tunnelling, which was calculated again with the walls' scattering added to the modes' widths. Of the heat in those grains, tunnelling aside, half is carried below 75 cm⁻¹ and nine tenths below 527, and the lowest three branches carry 47%. With tunnelling, the conductivity within such a grain is 0.94 W/(m K) along a, 0.77 along b and 0.79 along c. Tunnelling isn't calculated again for the mean values without four-phonon scattering and with one isotope of each element, but is held at 0.33 W/(m K).", "By the fitted force constants, the lowest optical mode at Γ is 61 cm⁻¹, with 54% of its kinetic energy on O (41% on O2 and 13% on O1), 36% on Rb and 10% on P; and the lowest mode of the waves that double the cell, at q = (0, 0, 1/2), is 32 cm⁻¹, with 44% of its kinetic energy on Rb, 32% on O (17% on O2 and 15% on O1) and 16% on Sr. Under 40 cm⁻¹ the fit can be off by tens of cm⁻¹, and can hide a weak instability. A mode can be low because its atoms are heavy, so these shares needn't show which atom is held most loosely.", "At 600 K its phonons are strongly damped. Heat then also shifts their frequencies, which is left out, and can change the value by a third or more. The widths and the four-phonon share may be too high, and the conductivity too low, since the crystal has stiff bonds, with phonons up to 1148 cm⁻¹, and where such bonds swing, as in a molecular ion, this method can overstate four-phonon scattering.", "A separate calculation of its harmonic spectrum, by frozen waves, found no imaginary mode at its own wavevectors."]}, "run_times": {"this_property": ["Drawing of randomly displaced supercells: 1 s on 4 vCPUs (AMD EPYC).", "r²SCAN single point, 120 runs: from 10 s (33 atoms, 4 k-points) to 50 s (44 atoms, 2×2×2 k-mesh) on 4 vCPUs (Intel Xeon), summing to 53 min.", "r²SCAN single point, 12 runs (55 atoms): from 6 s to 20 s (both of those: 2×2×2 k-mesh) on 16 vCPUs, summing to 2.8 min.", "r²SCAN DFPT permittivity and Born charges with their ground state (11 atoms, 60 k-points, further k-points of its own for the field's response): 12 s on 16 vCPUs (Intel Xeon).", "phono3py and FourPhonon, phonon Boltzmann transport with three-phonon scattering and randomly sampled four-phonon processes, after a fit of force constants to given forces (11 atoms, 810 three-phonon q-points): 7.9 min on 16 vCPUs (AMD EPYC).", "Together these used 6.4 vCPU-hours."]}}